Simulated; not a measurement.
{"material": "amorphous HfMgO₃ on 4H-SiC", "family": "amorphous insulators on GaN and silicon carbide", "design": {"channel": "4H-SiC", "host": "Hf", "guest": "Mg", "share": 0.5, "nitrogen": 0}, "what": "one periodic stack of amorphous HfMgO₃ and 4H-SiC(0001), with two interfaces", "formula": "Hf21Mg21C120H24O75Si120", "method": "Quenched from the melt with the learned potential PET-MAD, and partly relaxed in r²SCAN with the channel's inner planes held. The barriers use this stack's line-up, HSE06 edges for the channel, and dielectric-dependent PBE0 edges for the vibrating glass. The channel is two mirrored halves, whose backs are capped with hydrogen and face each other across a gap.", "check_against_measurements": {"summary": "Barriers for holes were compared with 18 photoemission values from three groups, mostly of simple oxides on GaN. A change of insulator within one group's values was 0.63 eV off, against 1.03 eV for predicting no change, but among the metal oxides alone it was hardly better than predicting no change. Barriers for electrons failed the same check (1.6 eV off, no better than no change), and oxynitrides, the interface's own dipole and the other properties are unchecked.", "properties": {"barrier for holes": {"bar": "missed, with an error in a change of 0.63 eV, where 0.5 was allowed and predicting no change gives 1.03", "least_change_taken_as_resolved": "0.65 eV"}}, "failed": {"barrier for electrons": "an error in a change of 1.63 eV, against a bar of 0.50 and 1.60 for predicting no change"}}, "known_limit": "Against 12 measured cases on GaN and SiC, ten of this method's conduction edges were within about 0.8 eV, as often high as low. MgO's was about 3 eV too low, and that of an oxide of Al and Ti 1.5 eV too high. So a change in the barrier for electrons between insulators was no better than predicting none.", "caveats": ["By our own rule, a cell is partly crystallised if its cations' strongest Bragg peak is over half a perfect crystal's. Glassy ones have 0.15 to 0.4 of it, and some lie between.", "The hybrid's gaps of these glasses can miss those of real films by about 2 eV either way. Silica's is 9.9 eV against a measured 8.9 (Afanas'ev and Stesmans, 2000), and MgO's barriers on GaN are 2.3 eV for holes and 0.1 for electrons, against a measured 1.2 and 2.8 (Supardan and colleagues, 2019)."], "against_photoemission": "This very pair wasn't compared. In the check's Al₂Hf₂O₇ on 4H-SiC, the insulator's conduction edge over the channel's valence edge is 0.24 eV below one group's measured value, and the barrier for holes is 1.01 eV above one group's measured value. In the check's HfO₂ on 4H-SiC, the insulator's conduction edge over the channel's valence edge is 0.23 eV above one group's measured value, and the barrier for holes is 0.57 eV above one group's measured value. This design may miss by another amount.", "quench_ps": 13.8, "partly_crystallised": false, "strongest_bragg_peak_of_the_cations": 0.251, "barriers_ev": {"electrons": 0.742, "holes": 2.287}, "r2scan_gap_at_one_k_point_ev": 3.09, "largest_force_left_ev_angstrom": 0.074, "structure_from_learned_potential": {"lattice_angstrom": [[9.228, 5.328, 0.0], [-9.228, 5.328, 0.0], [0.0, 0.0, 43.853]], "sites_fractional": [["Si", 0.0019, 0.4994, 0.6259], ["Si", 0.1677, 0.8367, 0.6242], ["Si", 0.0029, 0.0032, 0.6252], ["Si", 0.1701, 0.3364, 0.6264], ["Si", 0.3343, 0.6659, 0.6236], ["Si", 0.3393, 0.1702, 0.6251], ["Si", 0.5036, 0.5016, 0.6235], ["Si", 0.67, 0.8339, 0.6262], ["Si", 0.4985, 0.9962, 0.6256], ["Si", 0.6685, 0.3314, 0.6244], ["Si", 0.8387, 0.6679, 0.6245], ["Si", 0.8342, 0.1662, 0.6261], ["C", 0.1674, 0.6681, 0.611], ["C", 0.3359, 0.0018, 0.6107], ["C", 0.1712, 0.17, 0.6115], ["C", 0.3354, 0.5002, 0.6104], ["C", 0.502, 0.8329, 0.611], ["C", 0.5035, 0.3349, 0.6102], ["C", 0.6702, 0.6682, 0.6107], ["C", 0.835, 0.0015, 0.6112], ["C", 0.6667, 0.1632, 0.6113], ["C", 0.8355, 0.4988, 0.6107], ["C", 0.0025, 0.8363, 0.6103], ["C", 0.0013, 0.3324, 0.6116], ["Si", 0.1663, 0.6668, 0.5676], ["Si", 0.3338, 0.0004, 0.5675], ["Si", 0.1674, 0.1674, 0.568], ["Si", 0.3333, 0.4997, 0.5673], ["Si", 0.5006, 0.8335, 0.5677], ["Si", 0.5005, 0.3335, 0.5673], ["Si", 0.6673, 0.6672, 0.5676], ["Si", 0.8335, 0.0004, 0.5679], ["Si", 0.6667, 0.1657, 0.5678], ["Si", 0.8337, 0.4996, 0.5676], ["Si", 0.0004, 0.834, 0.5674], ["Si", 1.0, 0.3328, 0.568], ["C", 0.1667, 0.5, 0.5533], ["C", 0.3333, 0.8333, 0.5533], ["C", 0.1667, 1.0, 0.5533], ["C", 0.3333, 0.3333, 0.5533], ["C", 0.5, 0.6667, 0.5533], ["C", 0.5, 0.1667, 0.5533], ["C", 0.6667, 0.5, 0.5533], ["C", 0.8333, 0.8333, 0.5533], ["C", 0.6667, 1.0, 0.5533], ["C", 0.8333, 0.3333, 0.5533], ["C", 0.0, 0.6667, 0.5533], ["C", 0.0, 0.1667, 0.5533], ["Si", 0.1667, 0.5, 0.5101], ["Si", 0.3333, 0.8333, 0.5101], ["Si", 0.1667, 1.0, 0.5101], ["Si", 0.3333, 0.3333, 0.5101], ["Si", 0.5, 0.6667, 0.5101], ["Si", 0.5, 0.1667, 0.5101], ["Si", 0.6667, 0.5, 0.5101], ["Si", 0.8333, 0.8333, 0.5101], ["Si", 0.6667, 1.0, 0.5101], ["Si", 0.8333, 0.3333, 0.5101], ["Si", 0.0, 0.6667, 0.5101], ["Si", 0.0, 0.1667, 0.5101], ["C", 0.1667, 0.6667, 0.4957], ["C", 0.3333, 0.0, 0.4957], ["C", 0.1667, 0.1667, 0.4957], ["C", 0.3333, 0.5, 0.4957], ["C", 0.5, 0.8333, 0.4957], ["C", 0.5, 0.3333, 0.4957], ["C", 0.6667, 0.6667, 0.4957], ["C", 0.8333, 0.0, 0.4957], ["C", 0.6667, 0.1667, 0.4957], ["C", 0.8333, 0.5, 0.4957], ["C", 0.0, 0.8333, 0.4957], ["C", 0.0, 0.3333, 0.4957], ["Si", 0.1667, 0.6667, 0.4526], ["Si", 0.3333, 0.0, 0.4526], ["Si", 0.1667, 0.1667, 0.4526], ["Si", 0.3333, 0.5, 0.4526], ["Si", 0.5, 0.8333, 0.4526], ["Si", 0.5, 0.3333, 0.4526], ["Si", 0.6667, 0.6667, 0.4526], ["Si", 0.8333, 0.0, 0.4526], ["Si", 0.6667, 0.1667, 0.4526], ["Si", 0.8333, 0.5, 0.4526], ["Si", 0.0, 0.8333, 0.4526], ["Si", 0.0, 0.3333, 0.4526], ["C", 1.0, 0.5, 0.4384], ["C", 0.1667, 0.8333, 0.4384], ["C", 0.0, 0.0, 0.4384], ["C", 0.1667, 0.3333, 0.4384], ["C", 0.3333, 0.6667, 0.4384], ["C", 0.3333, 0.1667, 0.4384], ["C", 0.5, 0.5, 0.4384], ["C", 0.6667, 0.8333, 0.4384], ["C", 0.5, 1.0, 0.4384], ["C", 0.6667, 0.3333, 0.4384], ["C", 0.8333, 0.6667, 0.4384], ["C", 0.8333, 0.1667, 0.4384], ["Si", 1.0, 0.5, 0.3952], ["Si", 0.1667, 0.8333, 0.3952], ["Si", 0.0, 0.0, 0.3952], ["Si", 0.1667, 0.3333, 0.3952], ["Si", 0.3333, 0.6667, 0.3952], ["Si", 0.3333, 0.1667, 0.3952], ["Si", 0.5, 0.5, 0.3952], ["Si", 0.6667, 0.8333, 0.3952], ["Si", 0.5, 1.0, 0.3952], ["Si", 0.6667, 0.3333, 0.3952], ["Si", 0.8333, 0.6667, 0.3952], ["Si", 0.8333, 0.1667, 0.3952], ["C", 0.1667, 0.6667, 0.3809], ["C", 0.3333, 0.0, 0.3809], ["C", 0.1667, 0.1667, 0.3809], ["C", 0.3333, 0.5, 0.3809], ["C", 0.5, 0.8333, 0.3809], ["C", 0.5, 0.3333, 0.3809], ["C", 0.6667, 0.6667, 0.3809], ["C", 0.8333, 0.0, 0.3809], ["C", 0.6667, 0.1667, 0.3809], ["C", 0.8333, 0.5, 0.3809], ["C", 0.0, 0.8333, 0.3809], ["C", 0.0, 0.3333, 0.3809], ["H", 0.1667, 0.6667, 0.3565], ["H", 0.3333, 0.0, 0.3565], ["H", 0.1667, 0.1667, 0.3565], ["H", 0.3333, 0.5, 0.3565], ["H", 0.5, 0.8333, 0.3565], ["H", 0.5, 0.3333, 0.3565], ["H", 0.6667, 0.6667, 0.3565], ["H", 0.8333, 0.0, 0.3565], ["H", 0.6667, 0.1667, 0.3565], ["H", 0.8333, 0.5, 0.3565], ["H", 0.0, 0.8333, 0.3565], ["H", 0.0, 0.3333, 0.3565], ["Si", 0.9966, 0.5008, 0.9991], ["Si", 0.1617, 0.8317, 0.0003], ["Si", 0.9975, 0.0007, 0.001], ["Si", 0.1647, 0.3353, 0.999], ["Si", 0.331, 0.667, 0.9991], ["Si", 0.3307, 0.1677, 0.0008], ["Si", 0.4978, 0.5005, 0.9976], ["Si", 0.6639, 0.8325, 0.0002], ["Si", 0.4973, 0.9997, 0.0014], ["Si", 0.6634, 0.333, 0.0002], ["Si", 0.831, 0.6663, 0.9999], ["Si", 0.8318, 0.1662, 0.9999], ["C", 0.1642, 0.6664, 0.0138], ["C", 0.3297, 0.9996, 0.0143], ["C", 0.1643, 0.1681, 0.0141], ["C", 0.3319, 0.5002, 0.0133], ["C", 0.4982, 0.833, 0.0144], ["C", 0.4972, 0.3347, 0.0139], ["C", 0.6638, 0.6655, 0.0135], ["C", 0.8308, 0.9995, 0.0144], ["C", 0.6657, 0.1667, 0.0143], ["C", 0.8306, 0.4999, 0.014], ["C", 0.9972, 0.8335, 0.0145], ["C", 0.998, 0.3341, 0.0133], ["Si", 0.1662, 0.6665, 0.0571], ["Si", 0.3326, 0.9998, 0.0576], ["Si", 0.1665, 0.1673, 0.0575], ["Si", 0.3332, 0.5, 0.0568], ["Si", 0.4997, 0.833, 0.0575], ["Si", 0.4995, 0.3341, 0.0572], ["Si", 0.6658, 0.666, 0.057], ["Si", 0.8327, 0.9998, 0.0576], ["Si", 0.6669, 0.1668, 0.0575], ["Si", 0.8329, 0.5, 0.0573], ["Si", 0.9995, 0.8332, 0.0576], ["Si", 0.9998, 0.3337, 0.057], ["C", 0.1667, 0.5, 0.0716], ["C", 0.3333, 0.8333, 0.0716], ["C", 0.1667, 1.0, 0.0716], ["C", 0.3333, 0.3333, 0.0716], ["C", 0.5, 0.6667, 0.0716], ["C", 0.5, 0.1667, 0.0716], ["C", 0.6667, 0.5, 0.0716], ["C", 0.8333, 0.8333, 0.0716], ["C", 0.6667, 1.0, 0.0716], ["C", 0.8333, 0.3333, 0.0716], ["C", 0.0, 0.6667, 0.0716], ["C", 0.0, 0.1667, 0.0716], ["Si", 0.1667, 0.5, 0.1148], ["Si", 0.3333, 0.8333, 0.1148], ["Si", 0.1667, 1.0, 0.1148], ["Si", 0.3333, 0.3333, 0.1148], ["Si", 0.5, 0.6667, 0.1148], ["Si", 0.5, 0.1667, 0.1148], ["Si", 0.6667, 0.5, 0.1148], ["Si", 0.8333, 0.8333, 0.1148], ["Si", 0.6667, 1.0, 0.1148], ["Si", 0.8333, 0.3333, 0.1148], ["Si", 0.0, 0.6667, 0.1148], ["Si", 0.0, 0.1667, 0.1148], ["C", 0.1667, 0.6667, 0.1292], ["C", 0.3333, 0.0, 0.1292], ["C", 0.1667, 0.1667, 0.1292], ["C", 0.3333, 0.5, 0.1292], ["C", 0.5, 0.8333, 0.1292], ["C", 0.5, 0.3333, 0.1292], ["C", 0.6667, 0.6667, 0.1292], ["C", 0.8333, 0.0, 0.1292], ["C", 0.6667, 0.1667, 0.1292], ["C", 0.8333, 0.5, 0.1292], ["C", 0.0, 0.8333, 0.1292], ["C", 0.0, 0.3333, 0.1292], ["Si", 0.1667, 0.6667, 0.1723], ["Si", 0.3333, 0.0, 0.1723], ["Si", 0.1667, 0.1667, 0.1723], ["Si", 0.3333, 0.5, 0.1723], ["Si", 0.5, 0.8333, 0.1723], ["Si", 0.5, 0.3333, 0.1723], ["Si", 0.6667, 0.6667, 0.1723], ["Si", 0.8333, 0.0, 0.1723], ["Si", 0.6667, 0.1667, 0.1723], ["Si", 0.8333, 0.5, 0.1723], ["Si", 0.0, 0.8333, 0.1723], ["Si", 0.0, 0.3333, 0.1723], ["C", 1.0, 0.5, 0.1865], ["C", 0.1667, 0.8333, 0.1865], ["C", 0.0, 0.0, 0.1865], ["C", 0.1667, 0.3333, 0.1865], ["C", 0.3333, 0.6667, 0.1865], ["C", 0.3333, 0.1667, 0.1865], ["C", 0.5, 0.5, 0.1865], ["C", 0.6667, 0.8333, 0.1865], ["C", 0.5, 1.0, 0.1865], ["C", 0.6667, 0.3333, 0.1865], ["C", 0.8333, 0.6667, 0.1865], ["C", 0.8333, 0.1667, 0.1865], ["Si", 1.0, 0.5, 0.2297], ["Si", 0.1667, 0.8333, 0.2297], ["Si", 0.0, 0.0, 0.2297], ["Si", 0.1667, 0.3333, 0.2297], ["Si", 0.3333, 0.6667, 0.2297], ["Si", 0.3333, 0.1667, 0.2297], ["Si", 0.5, 0.5, 0.2297], ["Si", 0.6667, 0.8333, 0.2297], ["Si", 0.5, 1.0, 0.2297], ["Si", 0.6667, 0.3333, 0.2297], ["Si", 0.8333, 0.6667, 0.2297], ["Si", 0.8333, 0.1667, 0.2297], ["C", 0.1667, 0.6667, 0.244], ["C", 0.3333, 0.0, 0.244], ["C", 0.1667, 0.1667, 0.244], ["C", 0.3333, 0.5, 0.244], ["C", 0.5, 0.8333, 0.244], ["C", 0.5, 0.3333, 0.244], ["C", 0.6667, 0.6667, 0.244], ["C", 0.8333, 0.0, 0.244], ["C", 0.6667, 0.1667, 0.244], ["C", 0.8333, 0.5, 0.244], ["C", 0.0, 0.8333, 0.244], ["C", 0.0, 0.3333, 0.244], ["H", 0.1667, 0.6667, 0.2684], ["H", 0.3333, 0.0, 0.2684], ["H", 0.1667, 0.1667, 0.2684], ["H", 0.3333, 0.5, 0.2684], ["H", 0.5, 0.8333, 0.2684], ["H", 0.5, 0.3333, 0.2684], ["H", 0.6667, 0.6667, 0.2684], ["H", 0.8333, 0.0, 0.2684], ["H", 0.6667, 0.1667, 0.2684], ["H", 0.8333, 0.5, 0.2684], ["H", 0.0, 0.8333, 0.2684], ["H", 0.0, 0.3333, 0.2684], ["O", 0.1117, 0.7193, 0.7198], ["O", 0.9341, 0.2828, 0.7996], ["Hf", 0.3134, 0.8195, 0.6904], ["O", 0.4785, 0.613, 0.8237], ["Mg", 0.8241, 0.8335, 0.9388], ["O", 0.3662, 0.0498, 0.7766], ["O", 0.5547, 0.2688, 0.8211], ["Hf", 0.712, 0.5093, 0.8187], ["O", 0.657, 0.314, 0.6617], ["O", 0.704, 0.2256, 0.7687], ["Mg", 0.3284, 0.3514, 0.9338], ["O", 0.9458, 0.1663, 0.7229], ["O", 0.3974, 0.0157, 0.8596], ["O", 0.715, 0.5119, 0.7099], ["Mg", 0.0799, 0.9776, 0.8177], ["O", 0.1719, 0.4295, 0.7218], ["O", 0.8761, 0.5313, 0.7833], ["Mg", 0.7979, 0.3296, 0.8834], ["O", 0.1604, 0.3307, 0.9612], ["Hf", 0.7435, 0.4109, 0.7472], ["Hf", 0.0149, 0.505, 0.8124], ["O", 0.715, 0.1555, 0.8568], ["O", 0.7146, 0.7205, 0.9017], ["Mg", 0.6599, 0.9973, 0.9397], ["Mg", 0.3603, 0.5782, 0.8623], ["O", 0.4638, 0.2876, 0.9051], ["Hf", 0.4069, 0.2445, 0.7908], ["O", 0.4133, 0.519, 0.902], ["O", 0.9643, 0.302, 0.8955], ["Mg", 0.9487, 0.9132, 0.75], ["O", 0.9837, 0.8345, 0.9135], ["O", 0.8386, 0.675, 0.9623], ["O", 0.5766, 0.2348, 0.7194], ["O", 0.5379, 0.6079, 0.7151], ["Hf", 0.1515, 0.2299, 0.7378], ["O", 0.9912, 0.5085, 0.9618], ["O", 0.1612, 0.1771, 0.9139], ["Hf", 0.2077, 0.8453, 0.7592], ["O", 0.785, 0.7291, 0.8289], ["O", 0.188, 0.4619, 0.8263], ["Mg", 0.8511, 0.0031, 0.6877], ["O", 0.5038, 0.5002, 0.6617], ["O", 0.7949, 0.493, 0.9055], ["O", 0.6843, 0.8881, 0.8564], ["Hf", 0.9646, 0.6314, 0.9312], ["O", 0.3438, 0.3272, 0.7123], ["Hf", 0.1556, 0.0037, 0.9328], ["O", 0.1752, 0.8503, 0.6622], ["O", 0.3326, 0.6639, 0.6614], ["Mg", 0.0952, 0.5435, 0.7374], ["O", 0.6808, 0.8352, 0.6632], ["Mg", 0.8736, 0.1294, 0.8672], ["Mg", 0.4205, 0.2119, 0.8585], ["Hf", 0.5478, 0.9599, 0.8743], ["O", 0.9965, 0.0021, 0.9631], ["O", 0.1147, 0.6905, 0.8323], ["O", 0.1763, 0.3562, 0.6637], ["Mg", 0.9174, 0.5775, 0.6905], ["O", 0.3791, 0.7129, 0.7177], ["O", 0.4926, 0.5035, 0.9598], ["Hf", 0.6058, 0.799, 0.7354], ["O", 0.4951, 0.0013, 0.9638], ["O", 0.3736, 0.766, 0.8601], ["O", 0.4879, 0.9825, 0.6639], ["Hf", 0.5087, 0.1714, 0.9347], ["O", 0.8362, 0.4382, 0.8395], ["O", 0.9042, 0.4202, 0.7213], ["O", 0.8612, 0.0114, 0.9065], ["O", 0.0676, 0.8883, 0.8577], ["Hf", 0.5198, 0.346, 0.6914], ["O", 0.5825, 0.4632, 0.8559], ["Hf", 0.8257, 0.1129, 0.7674], ["O", 0.6699, 0.0119, 0.801], ["Mg", 0.0942, 0.2397, 0.8149], ["O", 0.7707, 0.8848, 0.7713], ["O", 0.5041, 0.8495, 0.9142], ["O", 0.2634, 0.1853, 0.8244], ["Mg", 0.7078, 0.6823, 0.6868], ["O", 0.8028, 0.8423, 0.7165], ["Hf", 0.3471, 0.5225, 0.6939], ["O", 0.5961, 0.4396, 0.7776], ["Hf", 0.9947, 0.2039, 0.9295], ["O", 0.1306, 0.0399, 0.7259], ["Hf", 0.8735, 0.8647, 0.8708], ["O", 0.1536, 0.83, 0.9623], ["O", 0.0028, 0.4961, 0.663], ["Hf", 0.3316, 0.5543, 0.7909], ["O", 0.3524, 0.9559, 0.7236], ["Mg", 0.6529, 0.1442, 0.6874], ["O", 0.4956, 0.742, 0.7753], ["O", 0.8492, 0.6697, 0.6613], ["Hf", 0.6531, 0.818, 0.8121], ["Hf", 0.212, 0.8175, 0.8667], ["O", 0.3512, 0.1759, 0.6629], ["O", 0.6417, 0.1363, 0.9104], ["Mg", 0.319, 0.8173, 0.9365], ["Mg", 0.9948, 0.333, 0.6894], ["O", 0.0289, 0.1187, 0.7759], ["O", 0.2936, 0.3602, 0.7751], ["O", 0.8337, 0.1559, 0.9621], ["O", 0.1869, 0.6323, 0.7761], ["Mg", 0.1729, 0.0225, 0.6839], ["O", 0.1446, 0.6975, 0.9058], ["O", 0.3369, 0.6754, 0.9622], ["O", 0.965, 0.0541, 0.8412], ["O", 0.0592, 0.8647, 0.7793], ["Mg", 0.5266, 0.075, 0.7481], ["Mg", 0.702, 0.2039, 0.8156], ["O", 0.327, 0.1656, 0.9626], ["O", 0.6544, 0.0087, 0.7284], ["O", 0.8292, 0.1642, 0.6647], ["O", 0.3201, 0.9897, 0.9163], ["Mg", 0.4877, 0.6752, 0.9353], ["Hf", 0.6052, 0.5073, 0.8981], ["O", 0.6651, 0.8337, 0.9622], ["O", 0.0088, 0.0122, 0.6623], ["O", 0.6484, 0.3209, 0.9633]]}, "structure_after_r2scan": {"lattice_angstrom": [[9.228, 5.328, 0.0], [-9.228, 5.328, 0.0], [0.0, 0.0, 43.853]], "sites_fractional": [["Si", 0.0013, 0.4989, 0.6258], ["Si", 0.167, 0.8358, 0.6242], ["Si", 0.0021, 0.0024, 0.6252], ["Si", 0.1694, 0.3358, 0.6263], ["Si", 0.3338, 0.6654, 0.6235], ["Si", 0.3385, 0.1694, 0.6251], ["Si", 0.503, 0.5012, 0.6235], ["Si", 0.6697, 0.8334, 0.6261], ["Si", 0.4979, 0.9957, 0.6254], ["Si", 0.6679, 0.331, 0.6243], ["Si", 0.838, 0.6672, 0.6245], ["Si", 0.8337, 0.1658, 0.6259], ["C", 0.167, 0.6674, 0.6109], ["C", 0.3353, 0.0011, 0.6107], ["C", 0.1705, 0.1693, 0.6115], ["C", 0.335, 0.4999, 0.6104], ["C", 0.5017, 0.8324, 0.611], ["C", 0.5029, 0.3345, 0.6103], ["C", 0.6697, 0.6675, 0.6107], ["C", 0.8346, 0.001, 0.6111], ["C", 0.6662, 0.1631, 0.6113], ["C", 0.8349, 0.4984, 0.6107], ["C", 0.0019, 0.8356, 0.6103], ["C", 0.0008, 0.3322, 0.6115], ["Si", 0.1663, 0.6667, 0.5676], ["Si", 0.3337, 0.0002, 0.5676], ["Si", 0.1673, 0.1673, 0.568], ["Si", 0.3333, 0.4996, 0.5674], ["Si", 0.5006, 0.8334, 0.5677], ["Si", 0.5004, 0.3335, 0.5673], ["Si", 0.6673, 0.667, 0.5676], ["Si", 0.8335, 0.0003, 0.5679], ["Si", 0.6665, 0.1656, 0.5678], ["Si", 0.8336, 0.4995, 0.5677], ["Si", 0.0003, 0.8339, 0.5675], ["Si", 0.9999, 0.3326, 0.5681], ["C", 0.1667, 0.5, 0.5533], ["C", 0.3333, 0.8333, 0.5533], ["C", 0.1667, 1.0, 0.5533], ["C", 0.3333, 0.3333, 0.5533], ["C", 0.5, 0.6667, 0.5533], ["C", 0.5, 0.1667, 0.5533], ["C", 0.6667, 0.5, 0.5533], ["C", 0.8333, 0.8333, 0.5533], ["C", 0.6667, 1.0, 0.5533], ["C", 0.8333, 0.3333, 0.5533], ["C", 0.0, 0.6667, 0.5533], ["C", 0.0, 0.1667, 0.5533], ["Si", 0.1667, 0.5, 0.5101], ["Si", 0.3333, 0.8333, 0.5101], ["Si", 0.1667, 1.0, 0.5101], ["Si", 0.3333, 0.3333, 0.5101], ["Si", 0.5, 0.6667, 0.5101], ["Si", 0.5, 0.1667, 0.5101], ["Si", 0.6667, 0.5, 0.5101], ["Si", 0.8333, 0.8333, 0.5101], ["Si", 0.6667, 1.0, 0.5101], ["Si", 0.8333, 0.3333, 0.5101], ["Si", 0.0, 0.6667, 0.5101], ["Si", 0.0, 0.1667, 0.5101], ["C", 0.1667, 0.6667, 0.4957], ["C", 0.3333, 0.0, 0.4957], ["C", 0.1667, 0.1667, 0.4957], ["C", 0.3333, 0.5, 0.4957], ["C", 0.5, 0.8333, 0.4957], ["C", 0.5, 0.3333, 0.4957], ["C", 0.6667, 0.6667, 0.4957], ["C", 0.8333, 0.0, 0.4957], ["C", 0.6667, 0.1667, 0.4957], ["C", 0.8333, 0.5, 0.4957], ["C", 0.0, 0.8333, 0.4957], ["C", 0.0, 0.3333, 0.4957], ["Si", 0.1667, 0.6667, 0.4526], ["Si", 0.3333, 0.0, 0.4526], ["Si", 0.1667, 0.1667, 0.4526], ["Si", 0.3333, 0.5, 0.4526], ["Si", 0.5, 0.8333, 0.4526], ["Si", 0.5, 0.3333, 0.4526], ["Si", 0.6667, 0.6667, 0.4526], ["Si", 0.8333, 0.0, 0.4526], ["Si", 0.6667, 0.1667, 0.4526], ["Si", 0.8333, 0.5, 0.4526], ["Si", 0.0, 0.8333, 0.4526], ["Si", 0.0, 0.3333, 0.4526], ["C", 1.0, 0.5, 0.4384], ["C", 0.1667, 0.8333, 0.4384], ["C", 0.0, 0.0, 0.4384], ["C", 0.1667, 0.3333, 0.4384], ["C", 0.3333, 0.6667, 0.4384], ["C", 0.3333, 0.1667, 0.4384], ["C", 0.5, 0.5, 0.4384], ["C", 0.6667, 0.8333, 0.4384], ["C", 0.5, 1.0, 0.4384], ["C", 0.6667, 0.3333, 0.4384], ["C", 0.8333, 0.6667, 0.4384], ["C", 0.8333, 0.1667, 0.4384], ["Si", 1.0, 0.5, 0.3952], ["Si", 0.1667, 0.8333, 0.3952], ["Si", 0.0, 0.0, 0.3952], ["Si", 0.1667, 0.3333, 0.3952], ["Si", 0.3333, 0.6667, 0.3952], ["Si", 0.3333, 0.1667, 0.3952], ["Si", 0.5, 0.5, 0.3952], ["Si", 0.6667, 0.8333, 0.3952], ["Si", 0.5, 1.0, 0.3952], ["Si", 0.6667, 0.3333, 0.3952], ["Si", 0.8333, 0.6667, 0.3952], ["Si", 0.8333, 0.1667, 0.3952], ["C", 0.1667, 0.6667, 0.3809], ["C", 0.3333, 0.0, 0.3809], ["C", 0.1667, 0.1667, 0.3809], ["C", 0.3333, 0.5, 0.3809], ["C", 0.5, 0.8333, 0.3809], ["C", 0.5, 0.3333, 0.3809], ["C", 0.6667, 0.6667, 0.3809], ["C", 0.8333, 0.0, 0.3809], ["C", 0.6667, 0.1667, 0.3809], ["C", 0.8333, 0.5, 0.3809], ["C", 0.0, 0.8333, 0.3809], ["C", 0.0, 0.3333, 0.3809], ["H", 0.1667, 0.6667, 0.3565], ["H", 0.3333, 0.0, 0.3565], ["H", 0.1667, 0.1667, 0.3565], ["H", 0.3333, 0.5, 0.3565], ["H", 0.5, 0.8333, 0.3565], ["H", 0.5, 0.3333, 0.3565], ["H", 0.6667, 0.6667, 0.3565], ["H", 0.8333, 0.0, 0.3565], ["H", 0.6667, 0.1667, 0.3565], ["H", 0.8333, 0.5, 0.3565], ["H", 0.0, 0.8333, 0.3565], ["H", 0.0, 0.3333, 0.3565], ["Si", 0.9968, 0.5004, 0.9992], ["Si", 0.1618, 0.8311, 0.0004], ["Si", 0.9975, 0.0, 0.0011], ["Si", 0.1647, 0.3346, 0.9991], ["Si", 0.3309, 0.6662, 0.9992], ["Si", 0.3308, 0.1668, 0.0009], ["Si", 0.4976, 0.4998, 0.9978], ["Si", 0.664, 0.8318, 0.0002], ["Si", 0.4975, 0.9989, 0.0014], ["Si", 0.6633, 0.3321, 0.0001], ["Si", 0.8311, 0.6659, 0.9999], ["Si", 0.8321, 0.1657, 0.9999], ["C", 0.1643, 0.6659, 0.0139], ["C", 0.33, 0.999, 0.0143], ["C", 0.1646, 0.1676, 0.0142], ["C", 0.3317, 0.4997, 0.0133], ["C", 0.4983, 0.8325, 0.0145], ["C", 0.4974, 0.334, 0.0139], ["C", 0.664, 0.665, 0.0135], ["C", 0.8309, 0.999, 0.0144], ["C", 0.666, 0.1663, 0.0143], ["C", 0.8305, 0.4992, 0.014], ["C", 0.9973, 0.833, 0.0146], ["C", 0.9981, 0.3337, 0.0133], ["Si", 0.1662, 0.6663, 0.0571], ["Si", 0.3325, 0.9996, 0.0575], ["Si", 0.1664, 0.1671, 0.0574], ["Si", 0.3331, 0.4998, 0.0567], ["Si", 0.4997, 0.8329, 0.0574], ["Si", 0.4994, 0.3339, 0.0571], ["Si", 0.6658, 0.6659, 0.057], ["Si", 0.8327, 0.9996, 0.0575], ["Si", 0.6669, 0.1666, 0.0574], ["Si", 0.8328, 0.4998, 0.0571], ["Si", 0.9994, 0.8331, 0.0575], ["Si", 0.9998, 0.3336, 0.0569], ["C", 0.1667, 0.5, 0.0716], ["C", 0.3333, 0.8333, 0.0716], ["C", 0.1667, 1.0, 0.0716], ["C", 0.3333, 0.3333, 0.0716], ["C", 0.5, 0.6667, 0.0716], ["C", 0.5, 0.1667, 0.0716], ["C", 0.6667, 0.5, 0.0716], ["C", 0.8333, 0.8333, 0.0716], ["C", 0.6667, 1.0, 0.0716], ["C", 0.8333, 0.3333, 0.0716], ["C", 0.0, 0.6667, 0.0716], ["C", 0.0, 0.1667, 0.0716], ["Si", 0.1667, 0.5, 0.1148], ["Si", 0.3333, 0.8333, 0.1148], ["Si", 0.1667, 1.0, 0.1148], ["Si", 0.3333, 0.3333, 0.1148], ["Si", 0.5, 0.6667, 0.1148], ["Si", 0.5, 0.1667, 0.1148], ["Si", 0.6667, 0.5, 0.1148], ["Si", 0.8333, 0.8333, 0.1148], ["Si", 0.6667, 1.0, 0.1148], ["Si", 0.8333, 0.3333, 0.1148], ["Si", 0.0, 0.6667, 0.1148], ["Si", 0.0, 0.1667, 0.1148], ["C", 0.1667, 0.6667, 0.1292], ["C", 0.3333, 0.0, 0.1292], ["C", 0.1667, 0.1667, 0.1292], ["C", 0.3333, 0.5, 0.1292], ["C", 0.5, 0.8333, 0.1292], ["C", 0.5, 0.3333, 0.1292], ["C", 0.6667, 0.6667, 0.1292], ["C", 0.8333, 0.0, 0.1292], ["C", 0.6667, 0.1667, 0.1292], ["C", 0.8333, 0.5, 0.1292], ["C", 0.0, 0.8333, 0.1292], ["C", 0.0, 0.3333, 0.1292], ["Si", 0.1667, 0.6667, 0.1723], ["Si", 0.3333, 0.0, 0.1723], ["Si", 0.1667, 0.1667, 0.1723], ["Si", 0.3333, 0.5, 0.1723], ["Si", 0.5, 0.8333, 0.1723], ["Si", 0.5, 0.3333, 0.1723], ["Si", 0.6667, 0.6667, 0.1723], ["Si", 0.8333, 0.0, 0.1723], ["Si", 0.6667, 0.1667, 0.1723], ["Si", 0.8333, 0.5, 0.1723], ["Si", 0.0, 0.8333, 0.1723], ["Si", 0.0, 0.3333, 0.1723], ["C", 1.0, 0.5, 0.1865], ["C", 0.1667, 0.8333, 0.1865], ["C", 0.0, 0.0, 0.1865], ["C", 0.1667, 0.3333, 0.1865], ["C", 0.3333, 0.6667, 0.1865], ["C", 0.3333, 0.1667, 0.1865], ["C", 0.5, 0.5, 0.1865], ["C", 0.6667, 0.8333, 0.1865], ["C", 0.5, 1.0, 0.1865], ["C", 0.6667, 0.3333, 0.1865], ["C", 0.8333, 0.6667, 0.1865], ["C", 0.8333, 0.1667, 0.1865], ["Si", 1.0, 0.5, 0.2297], ["Si", 0.1667, 0.8333, 0.2297], ["Si", 0.0, 0.0, 0.2297], ["Si", 0.1667, 0.3333, 0.2297], ["Si", 0.3333, 0.6667, 0.2297], ["Si", 0.3333, 0.1667, 0.2297], ["Si", 0.5, 0.5, 0.2297], ["Si", 0.6667, 0.8333, 0.2297], ["Si", 0.5, 1.0, 0.2297], ["Si", 0.6667, 0.3333, 0.2297], ["Si", 0.8333, 0.6667, 0.2297], ["Si", 0.8333, 0.1667, 0.2297], ["C", 0.1667, 0.6667, 0.244], ["C", 0.3333, 0.0, 0.244], ["C", 0.1667, 0.1667, 0.244], ["C", 0.3333, 0.5, 0.244], ["C", 0.5, 0.8333, 0.244], ["C", 0.5, 0.3333, 0.244], ["C", 0.6667, 0.6667, 0.244], ["C", 0.8333, 0.0, 0.244], ["C", 0.6667, 0.1667, 0.244], ["C", 0.8333, 0.5, 0.244], ["C", 0.0, 0.8333, 0.244], ["C", 0.0, 0.3333, 0.244], ["H", 0.1667, 0.6667, 0.2684], ["H", 0.3333, 0.0, 0.2684], ["H", 0.1667, 0.1667, 0.2684], ["H", 0.3333, 0.5, 0.2684], ["H", 0.5, 0.8333, 0.2684], ["H", 0.5, 0.3333, 0.2684], ["H", 0.6667, 0.6667, 0.2684], ["H", 0.8333, 0.0, 0.2684], ["H", 0.6667, 0.1667, 0.2684], ["H", 0.8333, 0.5, 0.2684], ["H", 0.0, 0.8333, 0.2684], ["H", 0.0, 0.3333, 0.2684], ["O", 0.1112, 0.7188, 0.7199], ["O", 0.9363, 0.2838, 0.7993], ["Hf", 0.3143, 0.8194, 0.69], ["O", 0.479, 0.6123, 0.8241], ["Mg", 0.8248, 0.8334, 0.9388], ["O", 0.3671, 0.0482, 0.7768], ["O", 0.556, 0.2685, 0.8209], ["Hf", 0.7132, 0.5081, 0.8186], ["O", 0.656, 0.3139, 0.6617], ["O", 0.7053, 0.2243, 0.7684], ["Mg", 0.3288, 0.3491, 0.9339], ["O", 0.9459, 0.1645, 0.7228], ["O", 0.3974, 0.0158, 0.8594], ["O", 0.7151, 0.5118, 0.7101], ["Mg", 0.0812, 0.9772, 0.8176], ["O", 0.1707, 0.4286, 0.7216], ["O", 0.8767, 0.5294, 0.7831], ["Mg", 0.799, 0.3299, 0.8835], ["O", 0.1604, 0.3292, 0.9613], ["Hf", 0.7432, 0.4097, 0.7471], ["Hf", 0.0161, 0.5055, 0.8125], ["O", 0.7146, 0.1561, 0.8568], ["O", 0.7151, 0.7189, 0.9016], ["Mg", 0.6621, 0.9959, 0.9394], ["Mg", 0.3605, 0.5782, 0.8625], ["O", 0.4642, 0.2867, 0.9055], ["Hf", 0.4076, 0.2427, 0.7909], ["O", 0.4136, 0.5178, 0.902], ["O", 0.9651, 0.3009, 0.8954], ["Mg", 0.9499, 0.9127, 0.7499], ["O", 0.9842, 0.8335, 0.9134], ["O", 0.8388, 0.6744, 0.9623], ["O", 0.5748, 0.234, 0.7195], ["O", 0.5379, 0.6068, 0.7151], ["Hf", 0.152, 0.2299, 0.7377], ["O", 0.9913, 0.5084, 0.9619], ["O", 0.1605, 0.1746, 0.9139], ["Hf", 0.209, 0.8439, 0.759], ["O", 0.7849, 0.728, 0.829], ["O", 0.1887, 0.4608, 0.8266], ["Mg", 0.8497, 0.0014, 0.6874], ["O", 0.5036, 0.4999, 0.6617], ["O", 0.7953, 0.4925, 0.9058], ["O", 0.6873, 0.8909, 0.8563], ["Hf", 0.9647, 0.6306, 0.9315], ["O", 0.3432, 0.3272, 0.7121], ["Hf", 0.1558, 0.0022, 0.933], ["O", 0.1742, 0.8483, 0.6622], ["O", 0.3314, 0.6629, 0.6614], ["Mg", 0.0945, 0.5424, 0.7375], ["O", 0.6799, 0.8343, 0.6631], ["Mg", 0.8708, 0.1259, 0.8672], ["Mg", 0.4226, 0.2124, 0.8586], ["Hf", 0.5476, 0.9602, 0.8744], ["O", 0.9969, 0.0006, 0.9631], ["O", 0.1174, 0.6896, 0.8328], ["O", 0.1754, 0.3552, 0.6636], ["Mg", 0.9166, 0.5766, 0.6904], ["O", 0.3797, 0.7122, 0.7175], ["O", 0.4918, 0.502, 0.9601], ["Hf", 0.6054, 0.7977, 0.7354], ["O", 0.4954, 1.0, 0.9637], ["O", 0.3754, 0.7668, 0.8599], ["O", 0.4874, 0.9824, 0.6638], ["Hf", 0.5091, 0.1693, 0.9349], ["O", 0.8379, 0.4388, 0.8396], ["O", 0.9039, 0.4189, 0.7212], ["O", 0.8584, 0.0101, 0.9073], ["O", 0.067, 0.8855, 0.8575], ["Hf", 0.5191, 0.3457, 0.6912], ["O", 0.5846, 0.4612, 0.8561], ["Hf", 0.8271, 0.1123, 0.7675], ["O", 0.6722, 0.0116, 0.8012], ["Mg", 0.0961, 0.2397, 0.8153], ["O", 0.7723, 0.8837, 0.7715], ["O", 0.5039, 0.8481, 0.9141], ["O", 0.2652, 0.1847, 0.8244], ["Mg", 0.7069, 0.6819, 0.6866], ["O", 0.8027, 0.8416, 0.7165], ["Hf", 0.3468, 0.5221, 0.6938], ["O", 0.5966, 0.4391, 0.7776], ["Hf", 0.9952, 0.2035, 0.9296], ["O", 0.1316, 0.0405, 0.7258], ["Hf", 0.8741, 0.8629, 0.8707], ["O", 0.154, 0.8298, 0.9625], ["O", 0.0017, 0.4952, 0.663], ["Hf", 0.332, 0.5532, 0.7914], ["O", 0.3538, 0.9539, 0.7235], ["Mg", 0.652, 0.1439, 0.6871], ["O", 0.4962, 0.7406, 0.7755], ["O", 0.847, 0.6678, 0.6612], ["Hf", 0.654, 0.817, 0.8122], ["Hf", 0.2132, 0.8175, 0.8673], ["O", 0.3507, 0.1752, 0.6628], ["O", 0.642, 0.135, 0.9105], ["Mg", 0.3189, 0.8159, 0.9367], ["Mg", 0.9951, 0.3326, 0.6891], ["O", 0.0311, 0.1191, 0.7761], ["O", 0.2957, 0.3604, 0.7753], ["O", 0.8344, 0.1556, 0.9621], ["O", 0.1875, 0.6315, 0.7763], ["Mg", 0.1721, 0.0215, 0.6838], ["O", 0.1447, 0.6956, 0.9061], ["O", 0.3365, 0.6741, 0.9623], ["O", 0.9674, 0.0545, 0.8416], ["O", 0.0611, 0.8639, 0.7791], ["Mg", 0.5272, 0.0742, 0.7479], ["Mg", 0.703, 0.2036, 0.8154], ["O", 0.3271, 0.1634, 0.9627], ["O", 0.6535, 0.0065, 0.728], ["O", 0.8285, 0.1635, 0.6645], ["O", 0.3197, 0.9877, 0.9161], ["Mg", 0.487, 0.6731, 0.9357], ["Hf", 0.6051, 0.506, 0.8983], ["O", 0.6652, 0.8323, 0.9623], ["O", 0.0076, 0.0106, 0.6623], ["O", 0.6482, 0.3195, 0.9632]]}, "definitions": "The barrier for holes is the channel's valence edge less the insulator's, and that for electrons is the insulator's conduction edge less the channel's. By our own rule, the glass's valence edge passes over one filled level for every 20 anions, which in oxides usually puts it 0.2 to 0.7 eV under the highest, and with nitrogen can put it further. Its conduction edge passes over up to as many empty levels that are spread over fewer than ten atoms.", "run_times": ["r²SCAN and HSE06 on the channel's crystal (8 atoms): 8 s on 16 vCPUs (Intel Xeon).", "melt, quench and vibrations of the glass with PET-MAD, 6 runs (110 atoms): 1,648 to 2,528 s each on 4 vCPUs (AMD EPYC).", "r²SCAN relaxation of the glass in the DFT code, 6 runs (110 atoms): 123 to 495 s each on 16 vCPUs (AMD EPYC, Intel Xeon).", "levels of the glass in the DFT code, once with HSE06 and twice with dielectric-dependent PBE0, 6 runs (110 atoms): 381 to 506 s each on 16 vCPUs (AMD EPYC).", "melt and quench of the insulator on the channel with PET-MAD, 10 runs (285 atoms): 693 to 1,690 s each on 16 vCPUs (AMD EPYC, Intel Xeon).", "r²SCAN relaxation of the stack in the DFT code, 10 runs (381 atoms): 191 to 573 s each on 16 vCPUs (AMD EPYC, Intel Xeon)."]}